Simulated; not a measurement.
{"formula": "Mg2B", "space_group": "R-3m", "property": "plasma frequency and Fermi velocity", "method": {"name": "r²SCAN", "program": "The DFT code and BoltzTraP2 26.3.1", "known_error": "In our tests on 28 metals, its plasma frequencies missed the measured ones by 13% in the median and were mostly too high, most of all in the magnets Fe and FeSn, at 1.7 and 2.6 times the measured."}, "notes": ["BoltzTraP2 interpolated the bands from 1633 irreducible k-points. The sums over the Fermi surface are at 300 K, without spin–orbit coupling. The plasma frequency is Drude's, unscreened. All electrons are taken to have one mean free path λ, which isn't calculated. Correlations that make electrons heavier are left out."], "structure": {"cell": {"a": 3.145, "c": 33.214}, "sites": [["Mg", "6c", 0, 0, 0.0494], ["Mg", "6c", 0, 0, 0.2054], ["B", "6c", 0, 0, 0.3329]], "relaxed_in": "r²SCAN", "starting_structure": "a calculated one from the Alexandria database"}, "values": {"plasma_frequency_eV": 5.86, "rms_fermi_velocity_1e5_m_per_s": 8.7, "resistivity_times_mean_free_path_1e-16_ohm_m2": 13.5, "lowest_plasma_frequency_eV": 5.13, "highest_plasma_frequency_eV": 6.19, "resistivity_times_mean_free_path_along_best_axis_1e-16_ohm_m2": 12.3, "resistivity_times_mean_free_path_along_worst_axis_1e-16_ohm_m2": 16.5}, "ground_state": {"method": "r²SCAN", "program": "dft", "energy_above_hull_meV_per_atom": 20, "magnetic_order": "none"}, "notes_on_the_results": {"notes": ["The plasma frequency is 6.19 eV in the ab plane and 5.13 along c, with a root mean square of 5.86. On their own k-mesh, these sums have 0.27 states per eV and atom at the Fermi level.", "The resistivity times λ is 12.3 × 10⁻¹⁶ Ω m² in the ab plane and 16.5 along c, with a harmonic mean of 13.5."]}, "run_times": {"this_property": ["r²SCAN single point with band energies, 5 runs (6 atoms, 675 k-points): from 9 s (bands at 111 k-points) to 17 s (bands at 320 k-points) on 4 vCPUs (AMD EPYC), summing to 65 s.", "r²SCAN single point with band energies, 2 runs (6 atoms, 675 k-points): 7 s (bands at 625 k-points) and 11 s (bands at 1,633 k-points) on 16 vCPUs (AMD EPYC).", "BoltzTraP2, band interpolation and Boltzmann transport, 4 runs (6 atoms, 4 bands): from 10 s (111 irreducible k-points) to 24 s (1,633 irreducible k-points) on 4 vCPUs (Intel Xeon), summing to 57 s.", "Together these used 13 vCPU-minutes."]}}